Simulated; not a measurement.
{"formula": "Cs2UI2Br4", "space_group": "I4/mmm", "property": "effective masses", "method": {"name": "r²SCAN+U without spin–orbit coupling or phonons, as the bare bands' conductivity masses, averaged over each edge's carriers at 300 K", "program": "The DFT code and BoltzTraP2 26.3.1"}, "notes": ["A carrier's mass is the harmonic mean over directions.", "The distance to the next band is the least at one k-point, among the states within 0.1 eV of the edge.", "A density-of-states mass is that of one band with both spins which would hold as many carriers.", "Spin–orbit coupling splits a degenerate valence top, and can make the holes' density-of-states mass lighter.", "The moments are held in their order, which a real crystal may have lost at 300 K. Another order, even of nearly the same energy, can halve or double a heavy mass.", "Values are capped at 50 mₑ. A heavier mass is only rough, and the interpolation's noise can make it far too light.", "These masses can depend strongly on the U, and with the same U two codes differed by a quarter in one of our tests. Real carriers in such a crystal may hop as small polarons, which are left out.", "In reality an actinide's 5f bands are much changed by spin–orbit coupling and by correlation, which are left out, so the figures for any edge that is made of them are only a rough guide.", "Coordinates of k are in the reciprocal axes of the conventional cell.", "The remaining notes are on the crystal's structure and ground state.", "The ground state's moments on uranium are the spins alone, without the orbital moments that spin–orbit coupling brings. The real moments on uranium, and their order, may be quite different, or they may vanish.", "In our tests on UO₂, CeO₂ and CeF₃, the gap in r²SCAN+U was about 1 to 3 eV too narrow (against the measured gaps in Chen and Kaltsoyannis, J. Phys. Chem. C 126, 11426, 2022; Lukens et al., Chemical Science, 2023; and Itoh et al., Journal of Luminescence, 2009).", "With spin–orbit coupling a gap in r²SCAN+U is usually too narrow, so it needn't be nearer the real one than the gap without.", "r²SCAN+U can choose the wrong magnetic order, or give one to a crystal that really has none."], "caution": "Some of these results are doubtful; see the notes after them.", "structure": {"cell": {"a": 8.087, "c": 11.801}, "sites": [["Cs", "4d", 0, 0.5, 0.25], ["U", "2a", 0, 0, 0], ["I", "4e", 0, 0, 0.259], ["Br", "8h", 0.2421, 0.2421, 0]], "relaxed_in": "r²SCAN+U (U = 1 eV on uranium)", "starting_structure": "a calculated one from the Alexandria database"}, "values": {"electron_mass_mₑ": "over 50", "electron_masses_by_direction_mₑ": {"in the ab plane": "over 50", "along c": "over 50"}, "electron_density_of_states_mass_mₑ": 18, "effective_density_of_conduction_states_at_300_K_per_cm3": 1.9e+21, "conduction_bottom_at": "zone-boundary point k = (0.5, 0.5, 0.5)", "distance_to_the_next_conduction_band_of_its_spin_eV": 0.3, "distance_to_the_conduction_bottom_of_the_other_spin_eV": 1.0, "hole_mass_mₑ": 11, "hole_density_of_states_mass_mₑ": 8.7, "effective_density_of_valence_states_at_300_K_per_cm3": 6.4e+20, "valence_top_at": "Γ", "distance_to_the_next_valence_band_of_its_spin_eV": 0.0, "distance_to_the_valence_top_of_the_other_spin_eV": 0.31}, "ground_state": {"method": "r²SCAN+U", "program": "dft", "energy_above_hull_meV_per_atom": 1, "magnetic_order": "ferromagnetic", "kind_of_order_is_decided_in_this_method": false}, "notes_on_the_results": {"notes": ["Electrons, whose edge lies at the zone-boundary point k = (0.5, 0.5, 0.5): 850 mₑ in the ab plane and 2100 along c, with a harmonic mean of 1100. Their density-of-states mass, that of one band with both spins which would hold as many carriers as all their valleys do, is 18.1 mₑ. At the edge's own wavevector, the next band of its spin lies 0.35 eV higher. Among the states within 0.1 eV of the edge, that vertical distance falls to about 0.30 eV. The other spin's edge lies about 1.00 eV higher.", "Two bands of one spin meet at the valence top, to within 5 meV.", "The gap of these bands, 1.70 eV, is well under HSE06's, 2.99, so their edges may be other states than the real ones, or have other shapes.", "The remaining notes are on the crystal's structure and ground state.", "The magnetic order is undecided, since the lowest states are too close to rank with confidence. The spins lie 8.1 Å or more apart and hardly couple, so they would be paramagnetic at all but the lowest temperatures."], "on_the_method": {"known_error": "We have no test on magnets or on bands as narrow as its electrons' and holes', whose masses depend strongly on the functional and the U, and whose real carriers often hop as small polarons."}}, "run_times": {"this_property": ["r²SCAN+U single point with band energies, 4 runs (9 atoms, 128 k-points, spin-polarised): from 24 s (bands at 18 k-points) to 93 s (bands at 320 k-points) on 16 vCPUs (Intel Xeon), summing to 4.0 min.", "r²SCAN+U single point with band energies (9 atoms, 128 k-points, bands at 6 k-points, spin-polarised): 1.8 min on 4 vCPUs (Intel Xeon).", "BoltzTraP2, band interpolation and Boltzmann transport (9 atoms, 9 bands, 96 irreducible k-points): 6 s on 4 vCPUs (Intel Xeon).", "Together these used 72 vCPU-minutes."]}}